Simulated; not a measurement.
{"material": "amorphous HfAl₂O₅", "defect": "As in place of Al", "method": "These results are calculated by density functional theory, in the hybrid HSE06 unless a key names another functional. The film is modelled by 6 periodic cells, with no surface, which were chosen from 8 for a low energy and a wide gap. First the learned potential PET-MAD-S 1.6 quenched them from the melt at about 70 K/ps, with springs to keep hot anions from pairing. r²SCAN then aged each by keeping whichever of over 100 local disturbances lowered it, and r²SCAN+rVV10 relaxed it to zero stress. Plain r²SCAN then relaxed its atoms once more. Each site is a random Al atom of a cell. The film only relaxes about the defect, and isn't melted or annealed with it, so an impurity that was there during growth may be bonded otherwise. Our plane-wave PAW DFT code relaxed each charge at fixed volume and spin, first in r²SCAN (500 eV) from distorted starts and from the neighbouring charges' structures, and then in HSE06 (450 eV) from the best of those, at the k-point (¼, ¼, ¼), with Γ too for the band edges. Spin–orbit coupling and zero-point motion are left out. Charged cells have Kumagai and Oba's correction, and vertical levels that of Gake et al., both in our own code, with the film's dielectric constants from perturbation theory in r²SCAN, at Γ in one to three of its cells.", "known_error": "In our tests, mostly on vacancies, H and main-group guests in oxides and nitrides, a site's thermodynamic level in HSE06 moved by 0.05 eV in VASP at the same structures (root mean square), by 0.2 in a cell four times as large, and by 0.2 with 60% more starts, which moved a mean of six sites by 0.1. Most hardly moved, and a few by 1 eV or more. Those starts moved HSE06's vertical levels by 0.4 eV, and formation energies in both HSE06 and r²SCAN by 0.2, apart from two sites in Si₃N₄. Where we compared them, HSE06's gaps of such cells lay from about 1.5 eV under measured ones (SiO₂ and AlN) to about 1 over (Nb₂O₅), so whether a level near an edge is in a real film's gap isn't settled.", "check_against_measurements": "In HSE06, eleven vertical levels in amorphous oxides were 0.9 eV from measured absorption, photoemission and detrapping energies (root mean square), which misses our bar of 0.6, though an absorption also has the attraction that these leave out. The error in a change was 1.2 eV, against 2.1 for predicting none. HSE06's thermodynamic levels in two silicate glasses failed against redox potentials in melts: under 80% of pairs were in order, and changes were worse than predicting none. A melt compensates each charge and these cells don't, and the errors follow the defect's charge, by about 1 eV for each unit.", "definitions": "A level is the Fermi level at which two relaxed charges are equal in energy, whatever barrier lies between them. A vertical level keeps the atoms of its first charge, and has no attraction between electron and hole. Each method's edges are its own highest filled and lowest empty levels of the same cell with nothing added. They can be tail states, and they and the film's own traps can lie on the miscoordinated atoms that a fast quench leaves. U is the level at which a charge gains an electron less that at which it loses one. It is given only at sites where every carrier is on or beside the defect, and the spin on the As changes in both steps with no bond between anions made or broken, so its mean needn't be the difference of the mean levels. A carrier counts as spread if under about half of it lies in a sphere of 15 atoms' volume. So small a cell can't hold a shallow, hydrogen-like state. A state with no unpaired electron is spin-restricted. Each method has its own state of each charge, which is the lowest that it found, except that one with a spread carrier has to be 0.7 eV lower to count, and one with a carrier trapped elsewhere 0.5 eV. Charges that weren't tried can be lower, as the film itself can trap further carriers. A bond is any contact within 0.45 Å of the covalent radii's sum that no third atom bridges at over 80°. Formation energies have the Fermi level at the method's own valence edge, and exchange atoms with black As and fcc Al. They leave out what the glass itself gained, where undoing the defect shows a gain. If the As held all the change, its formal valence would be the charge plus 3. An atom's spin or share is that in its Voronoi cell.", "charges_tried": ["+2", "+1", "0", "−1"], "site": "6 of 6", "place_angstrom": [7.8, 1.38, 5.52], "bonds_of_the_Al_that_was_there_in_r2scan": "O at 1.75, O at 1.76, O at 1.76, O at 1.79 Å", "the_host_cells_atoms_by_number_of_bonds_in_r2scan": {"Al": {"4": 12, "5": 16}, "Hf": {"5": 1, "6": 6, "7": 6, "8": 1}, "O": {"2": 1, "3": 59, "4": 10}}, "structure_before_relaxing_made_from_the_r2scan_host": {"lattice_angstrom": [[10.791, 0.1, -0.042], [0.098, 10.955, 0.252], [-0.041, 0.252, 10.757]], "positions_angstrom": {"Al1": [6.26, 1.24, 0.0], "Al2": [2.2, 8.17, 2.0], "Al3": [8.25, 2.68, 8.55], "Al4": [1.73, 4.39, 8.65], "Al5": [5.03, 7.85, 1.93], "Al6": [6.22, 3.87, 6.17], "Al7": [8.32, 8.06, 10.44], "Al8": [5.21, 2.36, 2.54], "Al9": [2.79, 6.66, 9.93], "Al10": [5.79, 10.55, 2.61], "Al11": [7.37, 8.32, 4.0], "Al12": [9.44, 3.88, 0.47], "Al13": [8.97, 5.98, 2.09], "Al14": [10.79, 7.15, 8.44], "Al15": [3.87, 10.4, 11.01], "Al16": [1.21, 5.73, 1.28], "Al17": [8.58, 11.52, 2.58], "Al18": [5.78, 8.23, 9.68], "Al19": [8.44, 5.61, 4.8], "Al20": [10.71, 4.69, 6.47], "Al21": [3.26, 4.06, 3.18], "Al22": [4.01, 8.1, 4.74], "Al23": [6.09, 8.08, 6.47], "Al24": [4.8, 5.66, 8.22], "Al25": [1.66, 9.48, 9.8], "Al26": [0.92, 7.46, 5.62], "Al27": [5.47, 5.59, 3.84], "Hf28": [10.23, 8.89, 2.64], "Hf29": [9.37, 9.44, 5.95], "Hf30": [7.17, 10.64, 8.34], "Hf31": [10.33, 0.57, 7.71], "Hf32": [10.05, 2.88, 3.55], "Hf33": [2.32, 0.38, 2.7], "Hf34": [3.43, 1.25, 8.37], "Hf35": [2.83, 5.14, 5.9], "Hf36": [5.97, 4.76, 0.58], "Hf37": [10.67, 1.09, 0.13], "Hf38": [4.91, 0.54, 5.57], "Hf39": [1.71, 1.91, 5.59], "Hf40": [2.41, 3.09, 0.57], "Hf41": [7.77, 5.65, 8.47], "O42": [0.86, 5.72, 5.5], "O43": [2.72, 6.77, 0.94], "O44": [7.21, 1.45, 9.35], "O45": [5.57, 7.2, 4.8], "O46": [9.09, 5.53, 6.43], "O47": [10.81, 8.14, 6.98], "O48": [5.6, 0.9, 3.52], "O49": [2.68, 7.49, 5.71], "O50": [5.9, 4.79, 9.34], "O51": [7.29, 10.73, 6.12], "O52": [8.58, 4.13, 9.64], "O53": [1.34, 9.62, 2.91], "O54": [8.56, 1.6, 7.09], "O55": [5.67, 6.25, 2.12], "O56": [6.11, 2.66, 1.03], "O57": [10.48, 11.08, 5.95], "O58": [9.45, 4.78, 3.56], "O59": [13.15, 9.38, 0.61], "O60": [-0.23, 8.3, 4.61], "O61": [5.24, 0.49, 7.6], "O62": [3.12, 10.33, 9.27], "O63": [6.23, 6.52, 7.42], "O64": [3.43, 2.3, 2.33], "O65": [1.74, 5.21, 10.32], "O66": [4.63, 0.95, 10.21], "O67": [6.18, 8.89, 2.85], "O68": [10.48, 3.11, 5.49], "O69": [4.88, 9.38, 5.66], "O70": [2.99, 0.43, 4.6], "O71": [7.94, 4.74, 1.31], "O72": [0.72, 7.22, 2.28], "O73": [6.04, 8.93, 8.05], "O74": [3.65, 8.19, 3.02], "O75": [0.9, 1.64, 3.52], "O76": [6.84, 4.92, 4.86], "O77": [8.54, 1.55, 3.9], "O78": [2.66, 2.94, 9.29], "O79": [6.27, 2.23, 5.59], "O80": [9.27, 2.2, 1.54], "O81": [0.21, 5.32, 8.19], "O82": [8.55, 9.76, 3.69], "O83": [9.18, 7.19, 9.13], "O84": [7.08, 11.22, 1.61], "O85": [5.12, 3.91, 3.25], "O86": [10.29, 5.37, 1.04], "O87": [3.62, 1.88, 6.47], "O88": [7.38, 3.86, 7.48], "O89": [9.89, 10.69, 1.68], "O90": [5.02, 8.71, 0.38], "O91": [1.57, 3.71, 6.96], "O92": [3.66, 5.63, 4.08], "O93": [1.4, 7.78, 9.37], "O94": [8.26, 6.88, 3.54], "O95": [2.59, 3.49, 4.71], "O96": [9.1, 9.95, 7.92], "O97": [0.3, 10.55, 9.79], "O98": [7.71, 8.2, 5.74], "O99": [4.42, 7.06, 9.39], "O100": [9.05, 7.74, 1.29], "O101": [0.27, 3.23, 10.95], "O102": [1.8, 1.01, 0.75], "O103": [1.81, 4.34, 2.19], "O104": [6.94, 6.92, 10.24], "O105": [2.96, 5.63, 8.12], "O106": [7.37, 9.47, 10.03], "O107": [9.83, 1.94, 9.12], "O108": [1.49, 0.99, 7.46], "O109": [4.17, 10.64, 2.01], "O110": [4.07, 4.28, 0.65], "O111": [4.7, 4.6, 6.67], "As112": [7.8, 1.38, 5.52]}}, "gap_in_hse06_ev": 5.51, "gap_in_r2scan_ev": 4.44, "levels": [{"charges": "+2/+1", "above_valence_edge_in_hse06_ev": 2.88, "below_conduction_edge_in_hse06_ev": 2.63, "above_valence_edge_in_r2scan_ev": 1.86}, {"charges": "+1/0", "above_valence_edge_in_hse06_ev": 1.38, "below_conduction_edge_in_hse06_ev": 4.13, "above_valence_edge_in_r2scan_ev": 0.66}, {"charges": "0/−1", "above_valence_edge_in_hse06_ev": 4.22, "below_conduction_edge_in_hse06_ev": 1.29, "above_valence_edge_in_r2scan_ev": 3.37}, {"charges": "+2/0", "above_valence_edge_in_hse06_ev": 2.13, "below_conduction_edge_in_hse06_ev": 3.38, "above_valence_edge_in_r2scan_ev": 1.26}], "vertical_levels": [{"from_charge": "+2", "to_charge": "+1", "above_valence_edge_in_hse06_ev": 5.33, "below_conduction_edge_in_hse06_ev": 0.18}, {"from_charge": "+1", "to_charge": "+2", "above_valence_edge_in_hse06_ev": -0.35, "below_conduction_edge_in_hse06_ev": 5.86, "notes_on_hse06": ["Here it lies within the valence band."]}, {"from_charge": "+1", "to_charge": "0", "above_valence_edge_in_hse06_ev": 3.0, "below_conduction_edge_in_hse06_ev": 2.51}, {"from_charge": "0", "to_charge": "+1", "above_valence_edge_in_hse06_ev": 0.12, "below_conduction_edge_in_hse06_ev": 5.39}, {"from_charge": "−1", "to_charge": "0", "above_valence_edge_in_hse06_ev": 1.84, "below_conduction_edge_in_hse06_ev": 3.67}], "u_by_charge_in_hse06_ev": {"+1": -1.49, "0": 2.84}, "states_in_hse06": [{"charge": "+2", "unpaired_electrons": 0, "lowest_of_the_charges_tried_at_fermi_levels": "below 2.13 eV", "formation_energy_in_r2scan_ev": 2.58, "correction_included_in_hse06_ev": 0.57, "bonds_of_the_added_As": "O at 1.67, O at 1.69, O at 1.70, O at 1.71 Å", "other_minima": [{"uncorrected_energy_over_this_in_hse06_ev": 0.11, "unpaired_electrons": 0}], "unpaired_electrons_tried_in_either_method": [0], "starts": {"HSE06": 2, "r²SCAN": 18}, "largest_force_ev_per_angstrom": 0.034, "relaxed_positions_of_atoms_that_moved_over_0.15_angstrom": {"Al17": [8.59, 11.83, 2.4], "Al21": [3.42, 4.18, 2.96], "Hf29": [9.46, 9.35, 5.86], "Hf32": [11.21, 3.79, 3.69], "Hf38": [4.81, 0.43, 5.5], "O42": [0.84, 5.57, 5.33], "O49": [2.69, 7.33, 5.71], "O51": [7.25, 10.83, 5.97], "O54": [8.66, 1.75, 6.79], "O57": [10.6, 10.99, 5.93], "O68": [10.7, 3.15, 5.52], "O80": [9.03, 2.17, 1.09], "O82": [8.62, 9.58, 3.85], "O91": [1.72, 3.73, 6.98], "O95": [2.44, 3.55, 4.55], "O96": [9.0, 10.05, 7.82], "O103": [1.71, 4.44, 2.26], "O107": [9.83, 1.98, 8.95], "O110": [3.97, 4.37, 1.08]}}, {"charge": "+1", "unpaired_electrons": 1, "carriers": "on or beside the defect", "formation_energy_in_r2scan_ev": 4.45, "correction_included_in_hse06_ev": 0.22, "bonds_of_the_added_As": "O at 1.73, O at 1.76, O at 1.84, O at 1.99 Å", "atoms_with_most_spin": [{"atom": "As112", "spin": 0.4}, {"atom": "O77", "spin": 0.2, "from_the_added_atom_angstrom": 2.0, "bonds": "Al at 1.81, Al at 1.85, As at 1.99 Å"}, {"atom": "O54", "spin": 0.18, "from_the_added_atom_angstrom": 1.8, "bonds": "As at 1.84, Al at 1.92, Hf at 2.20, Hf at 2.44 Å"}], "unpaired_electrons_tried_in_either_method": [1], "starts": {"HSE06": 1, "r²SCAN": 29}, "largest_force_ev_per_angstrom": 0.048, "relaxed_positions_of_atoms_that_moved_over_0.15_angstrom": {"Al8": [6.17, 2.34, 2.89], "Al17": [8.53, 11.74, 2.25], "Al21": [3.53, 3.98, 2.92], "Al26": [0.93, 7.3, 5.54], "Hf29": [9.46, 9.37, 5.84], "Hf32": [11.24, 3.8, 3.68], "Hf38": [4.79, 0.44, 5.51], "O42": [0.84, 5.54, 5.31], "O48": [5.42, 0.85, 3.57], "O49": [2.68, 7.28, 5.66], "O51": [7.27, 10.85, 5.89], "O54": [8.4, 1.5, 7.15], "O64": [3.21, 2.29, 2.3], "O68": [10.63, 3.14, 5.54], "O70": [2.85, 0.35, 4.61], "O75": [0.77, 1.73, 3.48], "O77": [7.84, 1.75, 3.41], "O80": [9.01, 2.11, 0.98], "O82": [8.66, 9.65, 3.78], "O85": [5.37, 3.81, 3.26], "O92": [3.78, 5.42, 4.05], "O95": [2.41, 3.47, 4.58], "O107": [9.88, 2.01, 8.98], "O110": [4.01, 4.31, 1.05], "As112": [7.86, 1.46, 5.38]}}, {"charge": "0", "unpaired_electrons": 0, "carriers": "on or beside the defect", "lowest_of_the_charges_tried_at_fermi_levels": "above 2.13 eV and below 4.22 eV", "formation_energy_in_r2scan_ev": 5.11, "bonds_of_the_added_As": "O at 1.79, O at 1.84, O at 1.96, O at 2.19 Å", "other_minima": [{"uncorrected_energy_over_this_in_hse06_ev": 0.08, "unpaired_electrons": 0}], "unpaired_electrons_tried_in_either_method": [0, 2], "starts": {"HSE06": 2, "r²SCAN": 48}, "largest_force_ev_per_angstrom": 0.038, "relaxed_positions_of_atoms_that_moved_over_0.15_angstrom": {"Al8": [6.16, 2.34, 2.86], "Al17": [8.45, 11.82, 2.13], "Al21": [3.53, 4.0, 2.92], "Al26": [0.96, 7.31, 5.54], "Hf29": [9.47, 9.35, 5.85], "Hf32": [11.26, 3.77, 3.68], "Hf35": [2.93, 5.04, 5.87], "Hf39": [1.67, 1.75, 5.65], "O42": [0.87, 5.55, 5.32], "O47": [10.85, 8.01, 6.9], "O48": [5.39, 0.85, 3.55], "O49": [2.72, 7.28, 5.66], "O51": [7.24, 10.87, 5.96], "O54": [8.38, 1.4, 7.3], "O60": [-0.09, 8.24, 4.55], "O64": [3.22, 2.31, 2.3], "O68": [10.66, 3.14, 5.54], "O77": [7.78, 1.78, 3.23], "O80": [8.97, 2.12, 0.83], "O82": [8.65, 9.56, 3.84], "O84": [6.9, 11.15, 1.51], "O85": [5.37, 3.83, 3.22], "O92": [3.81, 5.42, 4.07], "O95": [2.42, 3.46, 4.58], "O101": [0.28, 3.23, 11.2], "O103": [1.76, 4.47, 2.3], "O107": [9.96, 2.05, 9.01], "O110": [4.0, 4.33, 1.05], "As112": [7.94, 1.49, 5.4]}}, {"charge": "−1", "unpaired_electrons": 1, "carriers": "on or beside the defect", "lowest_of_the_charges_tried_at_fermi_levels": "above 4.22 eV", "formation_energy_in_r2scan_ev": 8.48, "correction_included_in_hse06_ev": 0.04, "bonds_of_the_added_As": "O at 1.81, O at 1.91, O at 2.22, Hf at 3.02 Å", "atoms_with_most_spin": [{"atom": "As112", "spin": 0.57}], "unpaired_electrons_tried_in_either_method": [1], "starts": {"HSE06": 1, "r²SCAN": 41}, "largest_force_ev_per_angstrom": 0.035, "relaxed_positions_of_atoms_that_moved_over_0.15_angstrom": {"Al8": [6.17, 2.36, 3.59], "Al17": [8.38, 11.91, 2.12], "Al19": [8.53, 5.47, 4.79], "Al21": [3.62, 4.01, 2.81], "Al26": [0.99, 7.27, 5.53], "Al27": [5.65, 5.56, 3.81], "Hf29": [9.57, 9.38, 5.82], "Hf32": [11.28, 3.72, 3.68], "Hf35": [2.92, 4.96, 5.86], "Hf36": [5.97, 4.64, 0.7], "Hf39": [1.58, 1.65, 5.71], "O42": [0.86, 5.52, 5.33], "O47": [10.88, 7.98, 6.88], "O48": [5.36, 0.77, 3.6], "O49": [2.75, 7.21, 5.62], "O51": [7.03, 10.99, 6.08], "O54": [8.51, 1.4, 7.27], "O56": [6.2, 2.74, 0.71], "O57": [10.92, 10.97, 6.1], "O60": [0.0, 8.26, 4.53], "O64": [3.22, 2.32, 2.31], "O70": [2.82, 0.33, 4.64], "O75": [0.73, 1.67, 3.45], "O77": [7.78, 1.77, 3.3], "O79": [5.83, 2.41, 5.35], "O80": [8.98, 2.18, 0.87], "O82": [8.69, 9.54, 3.86], "O84": [6.89, 11.18, 1.48], "O85": [5.49, 3.85, 2.99], "O87": [3.48, 1.8, 6.5], "O89": [9.74, 10.8, 1.71], "O92": [3.88, 5.3, 4.08], "O95": [2.36, 3.39, 4.63], "O96": [9.07, 9.89, 7.74], "O97": [0.19, 10.43, 9.84], "O98": [7.72, 8.33, 5.83], "O101": [0.29, 3.25, 11.2], "O103": [1.78, 4.48, 2.32], "O108": [1.44, 1.05, 7.69], "O110": [3.97, 4.36, 1.0], "As112": [8.26, 1.19, 5.39]}}]}